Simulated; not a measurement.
{"formula": "Nb2Zn3Al3", "space_group": "Pmmm", "property": "optical response and colour of a metal", "method": {"name": "r²SCAN", "program": "dft", "known_error": "In our tests on 21 metals, its reflectance near 633 nm missed the measured one by 4 percentage points in the median, but by 19 to 28 in copper, TiN and AuAl₂, and in an earlier test by 38 in VN."}, "notes": ["The spectrum is that of independent particles, without local fields or spin–orbit coupling. The free electrons' damping isn't calculated, but taken as 0.1 eV. The transitions between bands are smeared by 0.1 eV, and their lifetimes, which would smooth peaks and dips, are left out.", "A reflectance is a flat surface's at normal incidence, and the colour is that of its mirror reflection in daylight. They and ε are means over polarisations. The film is free-standing and has that mean ε, and the sunlight is AM1.5G. The sphere is far smaller than the wavelength, and a value for a range is a mean over photon energy.", "The lowest plasmon is taken as the first energy at which ε₁ rises through zero with an ε₂ under 2, or under 5 if that zero is sharp. The strongest peak of energy loss can lie far higher. Over 8 eV ε₁ often grazes zero, so the plasmon can be many eV wide, and another zero could have counted. Its energy hasn't been tested against measurement."], "values": {"unscreened_plasma_energy_of_free_electrons_eV": 4.96, "least_unscreened_plasma_energy_over_polarisations_eV": 4.9, "polarisation_of_plasmon_and_onset": "none, as they are those of the mean ε", "lowest_plasmon_eV": 16.72, "interband_onset_eV": null, "reflectance_percent": {"450 nm": 46, "550 nm": 47, "633 nm": 46, "650 nm": 45}, "permittivity_at_633_nm": {"ε1": 8.1, "ε2": 17}, "interband_ε2": {"0.5 eV": 16, "0.75 eV": 16, "1 eV": 14, "1.25 eV": 13, "1.5 eV": 13, "2 eV": 17, "3 eV": 14, "5 eV": 14}, "colour_CIELAB": {"L*": 74, "a*": 0, "b*": 1, "C*": 1}, "sunlight_absorbed_by_an_opaque_piece_percent": 49, "daylight_through_a_10_nm_film_percent": 27, "width_of_hyperbolic_range_eV": 0.0, "absorption_of_a_small_sphere_in_water_um2_per_um3": {"400 to 700 nm": 13, "700 to 1350 nm": 7.9}, "mean_interband_ε2_from_800_to_2500_nm": 14}, "structure": {"cell": {"a": 3.933, "b": 3.977, "c": 7.759}, "sites": [["Nb", "2q", 0, 0, 0.2527], ["Zn", "1e", 0, 0.5, 0], ["Zn", "2t", 0.5, 0.5, 0.2486], ["Al", "1b", 0.5, 0, 0], ["Al", "1d", 0.5, 0, 0.5], ["Al", "1g", 0, 0.5, 0.5]], "relaxed_in": "r²SCAN", "starting_structure": "a calculated one from the Alexandria database"}, "ground_state": {"method": "r²SCAN", "program": "dft", "energy_above_hull_meV_per_atom": 26, "magnetic_order": "none"}, "notes_on_the_results": {"notes": ["The free electrons' plasma energy is 4.96 eV (5.0 along a, 4.9 along b and 5.0 along c). The mean ε₁ first rises through zero at 1.22 eV, but with an ε₂ of 14 that is too damped to count as a plasmon. The lowest zero that is sharp, or has little loss, is the plasmon at 16.72 eV.", "Up to 8 eV, the mean ε₂ of the transitions between bands has local peaks of 17 at 2.1 eV and 16 at 5.7 eV. It is already over 1 at 0.3 eV, the lowest energy that is looked at, so no onset is given. A clear window, in which it stays under 1 just above the plasmon, is looked for only where the plasmon lies under 5 eV.", "At 633 nm, depending on the polarisation, it reflects 42% along a, 46% along b and 50% along c, a contrast of 7 points by the unrounded values.", "Between 0.5 and 5 eV, a small sphere of it in water absorbs with its most prominent peak at 1.36 eV, where its cross-section for each volume is 9.1 μm² per μm³ and ε is 0.89 + 12i for the polarisation that absorbs most. By 5 eV that cross-section has risen further, to 31. The sphere's plasmon needs ε₁ near −3.5 and a small ε₂.", "From 1.16 eV to 1.32 eV, ε₁ is negative for one polarisation and positive for another, and that is the widest of several such stretches. But to count as hyperbolic it has to be larger in size than ε₂ in both, and no such range is 0.05 eV wide. Within that stretch it comes nearest at 1.23 eV, where ε is −2.2 + 14i along a, 0.29 + 14i along b and 2.4 + 15i along c."]}, "run_times": {"this_property": ["r²SCAN single point with independent-particle optics (8 atoms, 486 k-points, 85 bands, k·p interpolation between the k-points): 83 s on 4 vCPUs (AMD EPYC)."]}}